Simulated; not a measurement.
{"formula": "Ta2VO6", "space_group": "P4_2/mnm", "property": "relaxed structure and formation energy", "method": {"name": "r²SCAN+U (U = 1 eV on V)", "program": "dft", "known_error": "On oxides and halides with a U in our tests, it missed measured formation enthalpies by 0.03 eV per atom and volumes by 1% on average. Its competing phases and elements may have used one too. Put on one zero, their energies agreed within 0.13 meV per atom in nine of ten, but about one magnetic run in fifty ended in another state."}, "notes": ["A learned potential took the relaxation's first steps, and DFT finished it. No distortion of lower symmetry was looked for, except any that an order of spins or orbitals brings, so the crystal may be unstable against one.", "The values with spin–orbit coupling rest on a further run, with no atom moved and the spins started along c. All the others leave it out.", "The hull is built from a list of measured and predicted phases of these elements, in the same method. Most of those were relaxed by a learned potential and then loosely by DFT, which in a few left the potential's cell as it was.", "The energies of the metals with a U, and of O₂, F₂ and Cl₂, each have a shift that is fitted to measured formation enthalpies.", "A label such as O1 counts that element's sites, in the structure's order.", "The formation energy is relative to bcc Ta, V's fitted energy and O₂'s fitted energy.", "Our list of phases has no other structure of this formula, so none was compared.", "Its gap is called direct or indirect in the zone of the magnetic cell, which is twice as large as the crystal's primitive cell and folds its bands.", "In our tests on oxides, the gap in r²SCAN with a U missed measured ones by 0.5 eV on average, and was about as often too wide as too narrow.", "r²SCAN+U can choose the wrong magnetic order, or give one to a crystal that really has none."], "caution": "Some of these results are doubtful; see the notes after them.", "structure": {"cell": {"a": 4.778, "c": 9.149}, "sites": [["Ta", "4e", 0, 0, 0.3306], ["V", "2a", 0, 0, 0], ["O", "4f", 0.313, 0.313, 0], ["O", "8j", 0.2951, 0.2951, 0.3233]], "relaxed_in": "r²SCAN+U (U = 1 eV on V)", "before_relaxation": {"source": "a measured one from the Crystallography Open Database", "space_group": "P4_2/mnm", "cell": {"a": 4.667, "c": 9.129}, "sites": [["Ta", "4e", 0, 0, 0.33], ["V", "2a", 0, 0, 0], ["O", "4f", 0.302, 0.302, 0], ["O", "8j", 0.302, 0.302, 0.33]]}}, "values": {"formation_energy_eV_per_atom": -3.032, "energy_above_hull_meV_per_atom": 0, "band_gap_eV": 0.85, "gap_is_direct": false, "least_direct_gap_eV": 0.87, "density_g_per_cm3": 8.09, "volume_Å3_per_atom": 11.61, "magnetic_order": "antiferromagnetic", "kind_of_order_is_decided_in_this_method": true, "net_moment_μB_per_formula_unit": 0.0, "formation_energy_with_spin_orbit_eV_per_atom": -3.029, "band_gap_with_spin_orbit_eV": 0.85, "dimensions_of_bonding": 3, "is_polar": false, "nearest_neighbours_Å": {"Ta–O": 1.97, "V–O": 2.11}, "neighbours": {"Ta": "6 O (2 at 1.97 and 4 at 2.00 Å) [TaO₆ octahedron, angles 78 to 96°]", "V": "6 O (2 at 2.11 and 4 at 2.13 Å) [VO₆ octahedron, angles 81 to 99°]", "O1": "2 Ta at 2.00 Å and 1 V at 2.11 Å", "O2": "2 Ta at 1.97 and 2.00 Å and 1 V at 2.13 Å"}, "shortest_distances_of_other_pairs_Å": {"Ta–V": 3.03, "Ta–Ta": 3.1}, "lowest_mixture_of_other_formulas": [{"formula": "Ta2O5", "space_group": "C2/c", "share_of_atoms": 0.667, "formation_energy_eV_per_atom": -3.196, "structure_is_by_analogy": true}, {"formula": "TaV3O6", "space_group": "R3", "share_of_atoms": 0.318, "formation_energy_eV_per_atom": -2.653, "structure_is_from": "our own calculations"}, {"formula": "V", "share_of_atoms": 0.016}], "energy_above_that_mixture_meV_per_atom": -60}, "measured": ["Measured at an unlisted temperature: a = 4.667 Å and c = 9.129 Å (Revue Internationale des Hautes Temperatures et des Refractaires 8, 261, 1971; COD 1001151). The relaxed volume is 5.0% larger. In the measured cell, the relaxed fractional coordinates put every atom within 0.08 Å of its measured place. One V atom's 6 nearest O in the measured crystal lie at a mean of 2.02 Å, and in the relaxed one the same atoms lie at a mean of 2.12 Å. Either the calculation or the measurement may be at fault, since published coordinates are often much less sure than the cell.", "The measured magnetic order is antiferromagnetic, k = (1/2, 0, 1/2), at low temperature (quoted by Saes et al., Journal of Solid State Chemistry, 1998).", "The measured Néel temperature is 21 ± 1 K (quoted by Saes et al., Journal of Solid State Chemistry, 1998).", "A real order can be non-collinear, or repeat over a longer distance than any of the few arrangements that are calculated.", "Measured: volume 11.05 Å³/atom (diffraction)."], "notes_on_the_results": {"notes": ["Its volume ends 5% larger than in the measured structure from which it began, which is beyond the usual error.", "Through its 6 O, Ta shares edges with 1 Ta and 1 V, and corners with 4 Ta (Ta–O–Ta 136°) and 4 V. Through its 6 O, V shares edges with 2 Ta, and corners with 8 Ta.", "The relaxed crystal is itself among the listed phases, one from the Materials Project, and the Materials Project or the COD lists a sample in its space group.", "The lowest calculated mixture of competing phases rests on the fitted energy of V, with which that metal's compounds are usually off by 0.1 eV for each of its atoms, and seldom by over 0.3. Alloys and other metal-rich compounds of V are left out in r²SCAN+U, and one of them might lower the mixture.", "Occupations of the d shells' natural orbitals, out of 1 for each spin, with U = 1 eV on V: V, majority 0.96, 0.95, 0.91, 0.16, 0.15 and minority 0.13 × 2, 0.04 × 3."]}, "run_times": {"relaxation_and_ground_state": ["r²SCAN+U single point, 7 runs (18 atoms): from 8 s (100 k-points, light settings) to 17 s (192 k-points, spin-polarised) on 4 vCPUs (AMD EPYC), summing to 82 s.", "r²SCAN+U single point, 6 runs (spin-polarised): from 8 s (18 atoms, 256 k-points) to 27 s (36 atoms, 64 k-points, light settings) on 16 vCPUs (AMD EPYC), summing to 93 s.", "r²SCAN+U relaxation (18 atoms, 100 k-points, spin-polarised, 6 steps): 11 s on 16 vCPUs (AMD EPYC).", "r²SCAN+U single point with band energies, 3 runs (36 atoms, spin-polarised): from 20 s (32 k-points, bands at 14 k-points) to 72 s (96 k-points, bands at 61 k-points) on 16 vCPUs (AMD EPYC), summing to 2.4 min.", "r²SCAN+U+SOC single point with band energies (36 atoms, 32 k-points, bands at 14 k-points): 4.9 min on 16 vCPUs (AMD EPYC).", "Together these used 2.5 vCPU-hours."]}}